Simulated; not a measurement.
{"formula": "Y5CuIn4", "space_group": "P4/mmm", "property": "orbital make-up of the electronic states", "method": {"name": "r²SCAN, with Löwdin's projections of the states", "program": "our DFT code", "known_error": "In our tests on 61 crystals, our DFT code and VASP agreed within 0.05 eV on a centre and 1 point on a share nine times in ten, but another choice of orbitals often changes a share by 10 to 60% of itself, and typically moves a centre by 0.1 eV, or by 0.3 for an early metal's d and 0.7 for a metal's p."}, "notes": ["Our DFT code projects the states on free atoms' orbitals, made orthogonal by Löwdin's method, and our own script averages over energy, so counts and shares are approximate.", "A shell's centre is the mean energy of the middle 80% of its filled states, over all its element's atoms, and its marks are the means around their 10% and 90% points. Its count includes its share of the bonds, so a formally empty shell has one too.", "Energies are from the Fermi level, and states are counted down to −12 eV, or −17 for Y 4d, In 5s and In 5p. A shell may have gaps between its marks, so its centre is a mean and needn't be a level. Weight in a distant band can pull a mark far out, and the centre too.", "Densities of states are of both spins, and are converged to about 5%, except beside narrow peaks and in dips. Those at the Fermi level are averaged over about 0.1 eV, so beside a steep edge they take in its tail.", "The rest of the states lies in shells that aren't named, such as most elements' outer s, or in no orbital, as between the atoms. Most metals' empty p shells aren't projected on, so their neighbours' counts and shares take in part of that weight.", "The d shell of Y is wide enough to take in part of the neighbours' states, so its weight in the filled states and at the Fermi level can be too high.", "These states are calculated without spin–orbit coupling, which would split In 5p."], "caution": "The crystal's structure or ground state is in some doubt; see the notes after the results.", "structure": {"cell": {"a": 3.522, "c": 20.414}, "sites": [["Y", "1a", 0, 0, 0], ["Y", "2g", 0, 0, 0.2092], ["Y", "2g", 0, 0, 0.4175], ["Cu", "1d", 0.5, 0.5, 0.5], ["In", "2h", 0.5, 0.5, 0.1049], ["In", "2h", 0.5, 0.5, 0.3141]], "relaxed_in": "r²SCAN", "starting_structure": "a calculated one from the Alexandria database"}, "values": {"filled_shells": {"Y 4d": {"electrons_per_atom": 2.1, "centre_eV": -1.95, "lower_mark_eV": -5.2, "upper_mark_eV": -0.3}, "Cu 3d": {"electrons_per_atom": 9.7, "centre_eV": -3.14, "lower_mark_eV": -3.4, "upper_mark_eV": -2.6}, "In 5s": {"electrons_per_atom": 1.2, "centre_eV": -5.83, "lower_mark_eV": -7.4, "upper_mark_eV": -3.1}, "In 5p": {"electrons_per_atom": 2.3, "centre_eV": -2.17, "lower_mark_eV": -5.4, "upper_mark_eV": -0.7}}, "states_at_the_fermi_level_per_eV_per_atom": 0.58, "mean_states_per_eV_per_atom_in_ranges_from_the_fermi_level": {"−1.5 to 0 eV": 0.61, "−0.3 to 0 eV": 0.46, "0 to 0.3 eV": 0.65, "0 to 1.5 eV": 0.77}, "shares_at_the_fermi_level_percent": {"Y 4d": 70, "In 5p": 17, "In 5s": 3, "Cu 3d": 2, "the rest": 7}, "states_at_the_fermi_level_per_eV_per_atom_of_its_element": {"Y 4d": 0.82, "Cu 3d": 0.15, "In 5s": 0.042, "In 5p": 0.25}}, "ground_state": {"method": "r²SCAN", "program": "our DFT code", "energy_above_hull_meV_per_atom": 34, "magnetic_order": "antiferromagnetic", "kind_of_order_is_decided_in_this_method": false}, "notes_on_the_results": {"notes": ["Within 1.5 eV of the Fermi level the density of states, per eV and atom and averaged over about 0.1 eV, is highest (1.11) at the upper end of that range. Within 1.5 eV of the Fermi level it is lowest (0.40) at −0.25 eV.", "The remaining notes are on the crystal's structure and ground state.", "The magnetic order is undecided, since the lowest states are too close to rank with confidence. DFT often gives a metal weak moments that the real one lacks, so this one's may not be real."]}, "run_times": {"this_property": ["Our DFT code, r²SCAN single point with density of states (20 atoms, 300 k-points, 1,083-point k-mesh for the density of states, spin-polarised): 3.8 min on 16 vCPUs (AMD EPYC)."]}}